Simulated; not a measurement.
{"formula": "Co2IrPd", "space_group": "R-3m", "property": "relaxed structure and formation energy", "method": {"name": "r²SCAN", "program": "dft", "known_error": "On magnetic metals in our tests, it missed measured formation enthalpies by 0.08 eV per atom and volumes by 2% on average. Its competing phases and elements may have used any of our builds. Put on one zero, their energies agreed within 0.13 meV per atom in nine of ten, but about one magnetic run in fifty ended in another state."}, "notes": ["A learned potential took the relaxation's first steps, and DFT finished it. No distortion of lower symmetry was looked for, except any that an order of spins or orbitals brings, so the crystal may be unstable against one.", "The values with spin–orbit coupling rest on a further run, with no atom moved and the spins started along c. All the others leave it out.", "The hull is built from a list of measured and predicted phases of these elements, in the same method. Most of those were relaxed by a learned potential and then loosely by DFT, which in a few left the potential's cell as it was.", "In our tests the cohesive energies of 22 transition metals missed by 0.4 eV per atom on average, and a compound carries its elements' errors in proportion.", "The states at the Fermi level are averaged over about 0.1 eV.", "Our list of phases has no other structure of this formula, so none was compared.", "r²SCAN puts the magnetic metals Cr, Fe and Co too low in energy beside many of their compounds, so one that has been made can seem unstable, most of all where that element is among its competing phases. In our tests, the formation energies of CoSb, Co₂P, Zr₂Co, HfCo₂, FeGe, FeSi and Cr₃Si lay about 0.1 to 0.2 eV per atom above measured ones, but those of Pt's alloys with Cr or Fe (CrPt₃, FePt, FePt₃ and Fe₃Pt) lay about as far below.", "r²SCAN can give a metal moments that are too large, or that the real one lacks, and can choose the wrong order."], "structure": {"cell": {"a": 2.658, "c": 25.513}, "sites": [["Co", "6c", 0, 0, 0.2507], ["Ir", "3a", 0, 0, 0], ["Pd", "3b", 0, 0, 0.5]], "relaxed_in": "r²SCAN", "before_relaxation": {"source": "a calculated one from the Alexandria database", "space_group": "R-3m", "cell": {"a": 2.683, "c": 25.611}, "sites": [["Co", "6c", 0, 0, 0.2511], ["Ir", "3a", 0, 0, 0], ["Pd", "3b", 0, 0, 0.5]]}}, "values": {"formation_energy_eV_per_atom": 0.08, "energy_above_hull_meV_per_atom": 89, "cohesive_energy_eV_per_atom": 5.09, "band_gap_eV": 0.0, "states_at_fermi_level_per_eV_per_atom": 1.03, "unenhanced_sommerfeld_coefficient_mJ_per_K2_per_mol_of_atoms": 2.43, "density_g_per_cm3": 13.29, "volume_Å3_per_atom": 13.01, "magnetic_order": "ferromagnetic", "kind_of_order_is_decided_in_this_method": true, "net_moment_μB_per_formula_unit": 4.94, "formation_energy_with_spin_orbit_eV_per_atom": 0.077, "band_gap_with_spin_orbit_eV": 0.0, "states_at_fermi_level_with_spin_orbit_per_eV_per_atom": 1.03, "dimensions_of_bonding": 3, "is_polar": false, "nearest_neighbours_Å": {"Co–Ir": 2.61, "Co–Pd": 2.64}, "neighbours": {"Co": "3 Ir at 2.61 Å, 3 Pd at 2.64 Å and 6 Co at 2.66 Å [cuboctahedron]", "Ir": "6 Co at 2.61 Å and 6 Ir at 2.66 Å [cuboctahedron]", "Pd": "6 Co at 2.64 Å and 6 Pd at 2.66 Å [cuboctahedron]"}, "lowest_mixture_of_other_formulas": [{"formula": "CoPd2", "space_group": "I4/mmm", "share_of_atoms": 0.375, "formation_energy_eV_per_atom": -0.025, "structure_is_from": "Alexandria"}, {"formula": "Co", "share_of_atoms": 0.375}, {"formula": "Ir", "share_of_atoms": 0.25}], "energy_above_that_mixture_meV_per_atom": 89}, "notes_on_the_results": {"notes": ["The formation energy is relative to ferromagnetic fcc Co (lower in r²SCAN than its usual form), fcc Ir and fcc Pd (ferromagnetic in r²SCAN, unlike the real metal; the moments lower that metal by about 10 meV per Pd atom)."]}, "run_times": {"relaxation_and_ground_state": ["The learned potential PET-OMat, first guess at the structure, which DFT may not use (4 atoms): 8 s on 4 vCPUs (AMD EPYC).", "r²SCAN single point, 7 runs: from 3 s (4 atoms, 1,024 k-points, light settings) to 11 s (8 atoms, 512 k-points, spin-polarised, light settings) on 4 vCPUs (AMD EPYC), summing to 43 s.", "r²SCAN single point, 6 runs (spin-polarised): from 9 s to 56 s (both of those: 8 atoms, 512 k-points, light settings) on 16 vCPUs, summing to 2.8 min.", "r²SCAN relaxation, 2 runs (4 atoms, 784 k-points, spin-polarised, 6 steps): 10 to 12 s each on 4 vCPUs (AMD EPYC).", "r²SCAN relaxation, 6 runs (spin-polarised): from 7 s (8 atoms, 392 k-points, 6 steps) to 50 s (8 atoms, 360 k-points, 7 steps) on 16 vCPUs, summing to 2.7 min.", "r²SCAN single point with band energies (4 atoms, 5,400 k-points, bands at 438 k-points, spin-polarised): 11 s on 16 vCPUs (AMD EPYC).", "r²SCAN single point with density of states (4 atoms, 3,125 k-points, spin-polarised): 18 s on 16 vCPUs (Intel Xeon).", "r²SCAN+SOC single point with density of states (4 atoms, 3,125 k-points): 17 s on 16 vCPUs (AMD EPYC).", "Together these used 1.8 vCPU-hours."]}}